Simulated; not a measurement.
{"material": "I4/mcm Hf₂Si(001) on Fm-3m Au(100)", "family": "joints between two conductors", "design": {"substrate": "Au", "film": "Hf2Si", "fit": 1}, "method": "One abrupt interface between two stoichiometric slabs in vacuum, at 0 K, with the film strained to the substrate. Indices are on the axes of each space group's standard setting. Each crystal was relaxed beforehand in r²SCAN+rVV10 in VASP. The learned potential PET-MAD ranked its faces and endings, and with D3 chose the arrangement, and but for magnetic metals and some other magnets set the film's thinning and inner displacements and each slab's far face, which DFT holds as they are. r²SCAN+rVV10 in our DFT code (PAW, 480 eV, dipole correction) relaxed up to 6 Å on each side of the interface, and the same atoms of each slab alone, for up to three pairs of endings. The values are those of the pair with the highest work of separation less the cost of its two cuts, which is the potential's less what the bare slabs gain in DFT.", "check_against_measurements": {"summary": "The works were compared with published values for 30 pairs. The 6 pairs of solid elements, whose values rest on estimated surface energies, were 0.27 J/m² off (root mean square), but the 24 of a metal on a carbide, nitride or boride, mostly measured as liquid drops and then raised by 28% (the median by which the solid metals' calculated surface energies exceed their liquids' measured surface tensions), were 1.3 J/m² too high on average, and their differences hardly beat predicting none (1.15 against 1.26 J/m²). The work functions of 41 faces, nearly all of elements, were 0.31 eV off, and 0.11 eV too low on average. Works between other compounds, and the distance, are unchecked. About a fifth of the library was added after this comparison: most of its magnets, ordered alloys and semimetals, every crystal of over 24 atoms, and those with Pr, Nd or a noble gas.", "properties": {"work of separation": {"bar": "missed, with an error in a change of 1.18 J/m², against a bar of 0.45 and 1.44 for predicting no change", "least_change_taken_as_resolved": "1.45 J/m²"}, "contact potential": {"bar": "missed, with an error in a change of 0.41 eV, against a bar of 0.30 and 0.82 for predicting no change", "least_change_taken_as_resolved": "0.45 eV"}}}, "warnings": ["Nothing tests how far the two crystals would react in time, or whether this interface could be grown. Other faces, endings or oxygen contents can give very different values."], "substrate": {"formula": "Au", "space_group": "Fm-3m", "lattice_lengths_A": [4.112, 4.112, 4.112], "face": "(100)", "cells_in_the_ending": 1, "outer_planes_before_relaxing": "Au, Au at 2.1 Å", "bare_work_function_eV": 5.19}, "film": {"formula": "Hf2Si", "space_group": "I4/mcm", "lattice_lengths_A": [6.538, 6.538, 5.157], "face": "(001)", "cells_in_the_ending": 1, "outer_planes_before_relaxing": "Hf₄, Si₂ at 1.3 Å, Hf₄ at 2.6 Å", "on_the_relaxed_bare_face": "each element's outermost atom lies at a depth of 0.0 Å for Hf and 1.2 Å for Si", "note": "The lattice lengths are the unstrained crystal's, and the bare levels the strained film's.", "bare_work_function_eV": 4.37}, "fit": "1 cell of Hf₂Si(001) on 5 of Au(100), with [010] along [01-3], in 42.3 Å² and 60 atoms; the film is strained by −0.6% and −0.6% in the plane and +0.4% along its normal", "values": {"work_of_separation_J_per_m2": 4.47, "shortest_distance_across_A": 2.8, "contact_potential_eV": -0.81}, "standard_errors": {}, "definitions": {"work_of_separation_J_per_m2": "The energy to part the interface into two relaxed slabs, with the film still strained.", "shortest_distance_across_A": "The shortest distance between an atom of the substrate and one of the film.", "contact_potential_eV": "The film's work function less the substrate's, on the bare faces that join."}, "search": ["the learned potential PET-MAD, with D3's dispersion, relaxed 32 placings of 3 pairs of endings, and has a work of separation of 4.52 J/m² for this one", "Hf₂Si ends, before relaxing and in one cell of its face, in Hf₄, Si₂ at 1.3 Å, Hf₄ at 2.6 Å"], "other_endings": ["in the same DFT with Hf₂Si ending in Si, Hf₄ at 1.3 Å, Si₂ at 2.6 Å (the cut goes through a plane of Si₂, and leaves it partly filled, with Si), which ranks 0.30 J/m² behind: contact potential −0.74 eV and work of separation 4.14 J/m², with a bare work function of 4.45 eV for Hf₂Si and Si–Au nearest across (its joined cell's furthest atom, of Au, moved 0.55 Å)", "in the same DFT with Hf₂Si ending in Si₂, Hf₄ at 1.3 Å, Si₂ at 2.6 Å, which ranks 1.33 J/m² behind: contact potential −0.35 eV and work of separation 3.15 J/m², with a bare work function of 4.84 eV for Hf₂Si and Si–Au nearest across (its joined cell's furthest atom, of Au, moved 0.99 Å)"], "bonding": "shortest distance across 2.80 Å (Hf–Au, the film's atom first); contacts within 1.17 times their covalent radii and 0.7 Å of both atoms' shortest: Hf–Au 37.9 per nm² at 2.80–3.19 Å", "structure": {"cell_A": [[2.907, 5.815, 0.0], [-5.815, 2.907, 0.0], [0.0, 0.0, 38.4]], "symbols": "Au Au Au Au Au Au Au Au Au Au Au Au Au Au Au Au Au Au Au Au Au Au Au Au Au Au Au Au Au Au Si Si Hf Hf Hf Hf Si Si Hf Hf Hf Hf Si Si Hf Hf Hf Hf Si Si Hf Hf Hf Hf Si Si Hf Hf Hf Hf", "substrate_atoms": 30, "positions_from_the_learned_potential_A": [[-1.45, 4.35, 7.24], [-2.91, 2.9, 9.28], [-1.45, 4.36, 11.34], [-2.91, 2.91, 13.41], [-1.42, 4.35, 15.46], [-2.86, 2.92, 17.53], [-1.45, 7.26, 7.24], [-2.91, 5.81, 9.28], [-1.45, 7.27, 11.34], [-2.9, 5.82, 13.41], [-1.45, 7.27, 15.51], [-2.96, 5.81, 17.53], [-4.36, 4.35, 7.24], [-2.91, 8.71, 9.28], [-4.35, 4.36, 11.34], [-5.81, 2.91, 13.41], [-4.38, 4.38, 15.46], [-0.01, 0.05, 17.53], [1.46, 4.35, 7.24], [0.0, 2.9, 9.28], [1.46, 4.36, 11.34], [0.0, 2.91, 13.38], [1.44, 4.34, 15.46], [-0.0, 2.91, 18.02], [-1.45, 1.45, 7.24], [0.0, 5.81, 9.28], [-1.45, 1.46, 11.34], [0.01, 5.83, 13.41], [-1.43, 1.49, 15.47], [0.01, 5.77, 17.54], [-0.0, 2.91, 31.16], [-1.46, 7.27, 31.16], [-4.37, 3.88, 30.01], [-1.45, 4.85, 30.02], [1.93, 4.36, 30.01], [-1.95, 1.46, 30.01], [-1.46, 7.27, 28.7], [-0.01, 2.91, 28.7], [0.09, 5.36, 27.42], [-0.1, 0.46, 27.42], [-2.46, 3.0, 27.41], [-3.37, 5.72, 27.42], [-0.0, 2.91, 26.1], [-1.46, 7.27, 26.1], [-4.28, 3.91, 24.81], [-1.55, 4.82, 24.81], [1.9, 4.45, 24.81], [-1.91, 1.37, 24.81], [-1.46, 7.27, 23.5], [-0.0, 2.91, 23.51], [0.1, 5.36, 22.21], [-0.11, 0.46, 22.21], [-2.46, 3.01, 22.21], [-3.36, 5.71, 22.21], [-0.0, 2.91, 20.97], [-1.46, 7.27, 20.94], [-4.33, 3.91, 19.68], [-1.49, 4.81, 19.68], [1.9, 4.39, 19.68], [-1.91, 1.42, 19.68]], "relaxed_positions_A": [[-1.45, 4.35, 7.24], [-2.91, 2.9, 9.28], [-1.45, 4.36, 11.34], [-2.92, 2.91, 13.39], [-1.42, 4.35, 15.42], [-2.86, 2.92, 17.5], [-1.45, 7.26, 7.24], [-2.91, 5.81, 9.28], [-1.45, 7.27, 11.34], [-2.89, 5.82, 13.39], [-1.45, 7.27, 15.49], [-2.95, 5.81, 17.5], [-4.36, 4.35, 7.24], [-2.91, 8.71, 9.28], [-4.35, 4.36, 11.34], [-5.81, 2.9, 13.39], [-4.39, 4.38, 15.42], [-0.01, 0.05, 17.5], [1.46, 4.35, 7.24], [0.0, 2.9, 9.28], [1.46, 4.36, 11.34], [0.01, 2.91, 13.36], [1.44, 4.34, 15.42], [0.0, 2.91, 17.95], [-1.45, 1.45, 7.24], [0.0, 5.81, 9.28], [-1.45, 1.46, 11.34], [0.01, 5.84, 13.39], [-1.44, 1.49, 15.42], [0.01, 5.77, 17.5], [-0.0, 2.91, 31.18], [-1.45, 7.27, 31.18], [-4.37, 3.88, 30.03], [-1.45, 4.85, 30.04], [1.94, 4.36, 30.04], [-1.94, 1.46, 30.04], [-1.46, 7.27, 28.72], [-0.0, 2.91, 28.72], [0.09, 5.36, 27.44], [-0.1, 0.46, 27.44], [-2.46, 3.0, 27.44], [-3.36, 5.72, 27.44], [-0.0, 2.91, 26.12], [-1.46, 7.27, 26.12], [-4.27, 3.91, 24.83], [-1.54, 4.82, 24.83], [1.91, 4.45, 24.83], [-1.91, 1.37, 24.83], [-1.46, 7.27, 23.53], [-0.0, 2.91, 23.54], [0.09, 5.36, 22.22], [-0.09, 0.46, 22.22], [-2.45, 3.0, 22.22], [-3.36, 5.73, 22.22], [-0.0, 2.91, 20.98], [-1.46, 7.27, 20.93], [-4.32, 3.92, 19.67], [-1.49, 4.81, 19.67], [1.9, 4.4, 19.67], [-1.9, 1.42, 19.67]], "largest_force_eV_per_A": 0.031}, "run_times": ["structure search with the learned potential PET-MAD and D3 (60 atoms): 158 s on 16 vCPUs (AMD EPYC).", "r²SCAN+rVV10 relaxation of a slab in our DFT code, 7 runs (30 to 60 atoms): 63 to 329 s each on 16 vCPUs (AMD EPYC, Intel Xeon).", "r²SCAN+rVV10 single point of a slab in our DFT code, 7 runs (30 to 60 atoms): 48 to 272 s each on 16 vCPUs (AMD EPYC, Intel Xeon)."]}